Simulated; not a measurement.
{"formula": "Co2P2O7·2H2O", "space_group": "P2_1/c", "property": "band gap", "method": {"name": "HSE06, without phonons or spin–orbit coupling", "program": "dft", "known_error": "In our tests on 44 magnetic insulators of 3d metals, HSE06 missed the measured gap, mostly an edge of absorption, by 0.7 eV on average, and was usually too wide."}, "notes": ["Whether the gap is direct is judged in the zone of the magnetic cell, which is twice as large as the crystal's primitive cell and folds its bands.", "Excitations within a partly filled d shell can absorb light far below this gap.", "The remaining notes are on the crystal's structure and ground state.", "r²SCAN+U can choose the wrong magnetic order, or give one to a crystal that really has none."], "values": {"band_gap_eV": 4.88, "gap_type": "direct", "least_direct_gap_eV": 4.88, "sizes_of_the_largest_moments_within_atomic_spheres_μB": {"Co": 2.65}}, "structure": {"cell": {"a": 6.337, "b": 13.982, "c": 9.275, "beta": 127.68}, "sites": [["Co", "4e", 0.1836, 0.1118, 0.4174], ["Co", "4e", 0.2959, 0.747, 0.8488], ["H", "4e", 0.0364, 0.5509, 0.6919], ["H", "4e", 0.1511, 0.0255, 0.759], ["H", "4e", 0.364, 0.6026, 0.533], ["H", "4e", 0.4393, 0.1743, 0.8168], ["P", "4e", 0.1407, 0.1875, 0.0739], ["P", "4e", 0.3872, 0.584, 0.1494], ["O", "4e", 0.0331, 0.5032, 0.281], ["O", "4e", 0.0524, 0.2044, 0.1928], ["O", "4e", 0.0819, 0.6609, 0.6213], ["O", "4e", 0.194, 0.6446, 0.1567], ["O", "4e", 0.3227, 0.23, 0.6002], ["O", "4e", 0.3189, 0.0208, 0.6287], ["O", "4e", 0.3257, 0.0933, 0.1538], ["O", "4e", 0.4299, 0.6243, 0.0155], ["O", "4e", 0.491, 0.6522, 0.5614]], "relaxed_in": "r²SCAN+U (U = 2.3 eV on Co)", "starting_structure": "a calculated one from the Materials Project"}, "ground_state": {"method": "r²SCAN+U", "program": "dft", "energy_above_hull_meV_per_atom": 0, "band_gap_eV": 3.74, "magnetic_order": "antiferromagnetic"}, "run_times": {"this_property": ["HSE06 single point with band energies (136 atoms, 4 k-points, bands at 1 k-point, spin-polarised): 2.8 min on 32 vCPUs (AMD EPYC)."]}}